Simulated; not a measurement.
{"material": "amorphous SiO₂/largely crystalline HfO₂ with an oxide layer of 75% Mo and 25% In", "family": "dipole layers between amorphous silica and largely crystalline hafnia", "design": {"dopant": "Mo", "codopant": "In", "share": 25}, "added_cations_1e14_per_cm2": {"In": 1.81, "Mo": 5.44}, "method": "Learned potentials made this structure. NEP89 quenched the two films, and PET-MAD relaxed them, and then, with every mass set to 25 u, melted the middle of the stack at 5000 K, held it at 3200 K for 4.5 ps, cooled it to 1400 K in 9 ps and then to 100 K, and relaxed it. r²SCAN at 500 eV (PAW, Γ point, dipole correction) then relaxed it for up to 12 steps, towards 0.12 eV/Å. Atoms tagged 0 stayed where the potentials put them, and those tagged 2 moved as one body. The undoped stacks' and crystalline oxides' values were calculated beforehand in the DFT code, with the same PAW files. A threshold shift is the vacuum step of a blank, which is the same stack with a layer of HfO₂, less this stack's.", "check_against_measurements": "This method missed its check: for six elements, differences between mean shifts were 0.32 V off, where 0.25 was allowed and predicting no change gives 0.44. That supports a large change's direction, and not its size. The other quantities are unchecked. No measured shift was compared for In. No measured shift was compared for Mo.", "limits": "There is no silicon channel, gate metal or fixed charge, and the layer was put at the interface by hand. The potentials have no explicit long-range electrostatics. PET-MAD's energies favour large dipoles more than r²SCAN's do, so it probably exaggerates differences between layers. The slab's free faces can set its gap. The melt's height is fixed by an assumed volume for each oxide, which the added thickness mostly repeats.", "note": "This is one small glass. Its step scatters from glass to glass by 0.6 to 1.2 V, depending on the layer, so only the mean of many is a prediction. A state's shares are as the DFT code divides it among the atoms, and another division would give other shares.", "zero_of_the_shifts": "The blank only adds HfO₂ to HfO₂, which should shift nothing, yet its vacuum step lies 0.26 ± 0.05 V from that of the stack with no layer, for an unknown cause. So the zero of these shifts is unsure by about that much, and those from the blank were mostly more negative than the measured ones.", "threshold_shift_of_all_cells_V": {"mean": -0.289, "standard_error": 0.073, "cells": 125, "mean_from_the_stack_with_no_layer": -0.028}, "r2SCAN": {"vacuum_step_hafnia_less_silica_eV": 0.111, "slab_gap_eV": 1.261, "highest_filled_state_shares": {"O": 0.96, "Si": 0.0, "Hf": 0.04, "Mo": 0.0, "In": 0.0}, "lowest_empty_state_shares": {"O": 0.39, "Si": 0.03, "Hf": 0.0, "Mo": 0.58, "In": 0.0}, "threshold_shift_V": -1.788, "largest_force_left_eV_per_angstrom": 0.392, "dopants": {"In": {"effective_coordination_number": 4.5, "oxygen_bond_angstrom": 2.096, "share_of_its_oxygens_on_Si": 0.1, "share_of_its_oxygens_on_Hf": 0.3}, "Mo": {"effective_coordination_number": 3.97, "oxygen_bond_angstrom": 1.787, "share_of_its_oxygens_on_Si": 0.17, "share_of_its_oxygens_on_Hf": 0.42}}, "Si_O_Si_bridges": 45, "oxygens_on_one_Si": 6, "O_O_bonds": 0}, "structure_from_the_learned_potentials": {"cell_angstrom": [10.5, 10.5, 30.0], "elements": "O O O O Si O O Si Si Si O O Si O O O O Si Si O O O O O Si Si O Si O O O O O Si Si Si O Si Si Si Si O O O O O O Si O O O O O O O O O O Si Si Si O O Si O O Si O O O Si O O O Hf O O Hf O O O Hf O O Hf O Hf Hf O O O O Hf Hf Hf O O O Hf Hf O O O O O O O Hf Hf Hf Hf O O Hf Hf O O O O Hf O O Hf Hf O Hf O Hf O O O Hf O O O O O O Hf O O O O O O Mo In O O Mo Mo O Mo O O O O Mo Mo O O O O O O O O O In O O O O", "tags": "01001011111001110110111010011010100000000111001001101010000100000110111021211212122221222112111221122222221111111222111112112112121212122222121111111111111111111111111111111", "positions_angstrom": [[6.782, 2.084, 7.303], [8.53, 8.879, 10.543], [2.41, 1.189, 8.101], [6.141, 0.869, 5.064], [5.328, 8.682, 12.659], [6.708, 7.78, 6.332], [5.801, 4.844, 11.546], [1.204, 0.095, 12.148], [10.472, 5.332, 9.605], [8.867, 10.313, 11.279], [3.257, 4.172, 12.095], [4.824, 8.987, 5.185], [7.979, 6.825, 6.75], [5.156, 2.248, 11.8], [4.806, 6.171, 9.576], [10.422, 6.477, 16.393], [10.348, 5.186, 7.985], [2.464, 0.377, 9.501], [8.59, 7.501, 9.692], [9.706, 1.882, 7.706], [1.446, 0.79, 10.698], [6.669, 5.182, 16.035], [10.023, 6.816, 10.057], [5.014, 4.557, 7.501], [5.204, 0.851, 10.935], [10.426, 5.354, 6.37], [1.465, 5.712, 5.918], [1.95, 5.065, 11.872], [2.177, 9.33, 9.106], [2.702, 5.34, 8.196], [1.385, 4.996, 10.347], [10.083, 3.88, 5.814], [9.01, 2.607, 12.98], [9.359, 0.531, 8.54], [7.016, 2.098, 5.691], [4.957, 0.007, 5.792], [5.346, 5.989, 5.242], [6.513, 0.741, 8.161], [1.21, 9.049, 7.824], [5.143, 7.518, 5.852], [9.977, 2.309, 6.16], [7.447, 6.427, 10.13], [1.94, 9.169, 12.27], [8.837, 9.083, 20.591], [9.336, 6.486, 5.875], [7.905, 10.429, 8.179], [3.892, 0.655, 10.073], [2.366, 6.455, 7.069], [0.948, 1.643, 5.825], [5.128, 10.126, 11.971], [6.288, 1.014, 9.744], [7.331, 5.355, 6.939], [10.123, 10.283, 12.315], [8.602, 1.874, 5.351], [4.176, 3.63, 9.797], [1.222, 7.476, 7.614], [6.362, 3.542, 5.29], [3.753, 7.246, 6.715], [2.174, 0.802, 6.505], [5.955, 6.262, 10.72], [5.979, 4.816, 6.22], [10.334, 9.829, 8.099], [5.356, 10.391, 7.389], [4.13, 4.898, 8.817], [1.809, 9.721, 6.476], [5.733, 7.593, 11.554], [4.628, 3.713, 11.365], [3.577, 0.885, 5.684], [9.329, 0.849, 10.11], [2.112, 6.565, 12.363], [2.42, 7.931, 13.199], [8.545, 7.534, 8.07], [7.53, 5.455, 23.11], [0.617, 4.224, 20.435], [2.278, 6.574, 23.406], [2.283, 7.505, 21.136], [7.017, 6.555, 18.967], [9.28, 1.322, 23.408], [6.227, 9.095, 20.62], [7.528, 7.981, 22.918], [4.318, 4.516, 14.525], [4.028, 3.99, 24.506], [4.02, 2.733, 22.923], [5.778, 7.946, 24.869], [2.278, 1.325, 23.408], [1.837, 4.563, 17.913], [5.78, 6.572, 23.401], [4.027, 9.239, 24.504], [2.281, 5.14, 24.936], [9.661, 1.274, 16.424], [7.529, 2.867, 17.191], [0.525, 7.98, 22.92], [7.492, 7.458, 20.69], [0.623, 0.021, 17.829], [3.958, 1.227, 20.43], [5.781, 5.138, 24.93], [0.526, 2.731, 22.925], [6.639, 3.0, 14.343], [3.621, 9.016, 17.788], [5.779, 1.323, 23.406], [9.279, 2.695, 24.878], [2.276, 7.947, 24.876], [5.778, 10.387, 24.933], [2.279, 10.389, 24.934], [4.028, 0.208, 23.114], [7.528, 2.73, 22.922], [9.462, 4.542, 18.262], [5.643, 6.345, 17.602], [6.3, 1.177, 17.529], [0.606, 2.135, 20.624], [4.246, 8.066, 20.808], [4.24, 7.362, 18.874], [0.943, 10.331, 15.464], [0.528, 9.236, 24.505], [7.529, 9.235, 24.503], [9.279, 10.385, 24.935], [7.083, 0.343, 15.699], [3.741, 9.838, 19.749], [5.665, 6.694, 21.321], [7.591, 0.191, 20.731], [9.354, 6.737, 21.274], [7.529, 0.206, 23.116], [6.252, 8.911, 15.756], [3.285, 2.872, 17.669], [9.278, 7.944, 24.872], [0.319, 8.2, 20.788], [4.851, 1.93, 18.73], [7.53, 3.989, 24.503], [5.795, 1.202, 21.263], [9.278, 5.138, 24.932], [3.778, 0.012, 15.018], [0.529, 3.987, 24.509], [2.152, 1.128, 21.383], [5.778, 2.698, 24.874], [9.811, 9.14, 17.083], [0.529, 0.204, 23.115], [0.531, 5.453, 23.116], [2.277, 2.697, 24.88], [9.281, 6.572, 23.403], [4.02, 7.983, 22.92], [9.336, 1.342, 21.232], [4.028, 5.457, 23.115], [5.397, 9.932, 17.38], [0.509, 6.886, 19.168], [2.259, 2.571, 15.793], [9.296, 2.823, 17.116], [7.53, 1.163, 13.918], [7.632, 0.758, 18.882], [0.704, 9.921, 19.685], [2.307, 0.898, 15.107], [5.51, 3.823, 15.483], [2.571, 2.548, 19.505], [0.513, 5.138, 18.918], [4.684, 7.754, 16.41], [1.736, 7.86, 14.642], [1.759, 8.701, 17.267], [9.463, 4.348, 10.6], [9.468, 4.176, 12.449], [0.236, 8.174, 15.84], [7.359, 7.491, 16.422], [1.799, 1.112, 13.288], [7.614, 0.373, 12.099], [4.634, 4.525, 17.352], [2.575, 0.673, 17.394], [9.574, 8.279, 14.579], [0.742, 4.336, 12.773], [8.674, 5.394, 13.419], [4.886, 2.251, 16.24], [8.56, 5.942, 15.64], [9.55, 3.895, 15.736], [6.436, 8.817, 13.802], [0.01, 2.057, 18.584], [4.004, 8.102, 13.364]]}, "structure_after_r2SCAN": {"cell_angstrom": [10.5, 10.5, 30.0], "elements": "O O O O Si O O Si Si Si O O Si O O O O Si Si O O O O O Si Si O Si O O O O O Si Si Si O Si Si Si Si O O O O O O Si O O O O O O O O O O Si Si Si O O Si O O Si O O O Si O O O Hf O O Hf O O O Hf O O Hf O Hf Hf O O O O Hf Hf Hf O O O Hf Hf O O O O O O O Hf Hf Hf Hf O O Hf Hf O O O O Hf O O Hf Hf O Hf O Hf O O O Hf O O O O O O Hf O O O O O O Mo In O O Mo Mo O Mo O O O O Mo Mo O O O O O O O O O In O O O O", "tags": "01001011111001110110111010011010100000000111001001101010000100000110111021211212122221222112111221122222221111111222111112112112121212122222121111111111111111111111111111111", "positions_angstrom": [[6.782, 2.084, 7.303], [8.556, 8.866, 10.517], [2.41, 1.189, 8.101], [6.141, 0.869, 5.064], [5.33, 8.675, 12.613], [6.708, 7.78, 6.332], [5.717, 4.9, 11.557], [1.267, 0.07, 12.126], [10.452, 5.305, 9.605], [8.91, 10.282, 11.275], [3.191, 4.125, 12.08], [4.824, 8.987, 5.185], [7.979, 6.825, 6.75], [5.125, 2.266, 11.771], [4.812, 6.181, 9.527], [10.319, 6.476, 16.081], [10.348, 5.186, 7.985], [2.492, 0.374, 9.503], [8.589, 7.481, 9.695], [9.706, 1.882, 7.706], [1.514, 0.839, 10.711], [6.636, 4.847, 16.027], [10.019, 6.793, 10.058], [5.014, 4.557, 7.501], [5.224, 0.852, 10.954], [10.426, 5.354, 6.37], [1.465, 5.712, 5.918], [1.909, 5.047, 11.849], [2.171, 9.336, 9.102], [2.702, 5.34, 8.196], [1.375, 4.969, 10.314], [10.083, 3.88, 5.814], [9.022, 2.562, 12.822], [9.359, 0.531, 8.54], [7.016, 2.098, 5.691], [4.957, 0.007, 5.792], [5.346, 5.989, 5.242], [6.513, 0.741, 8.161], [1.21, 9.049, 7.824], [5.143, 7.518, 5.852], [9.977, 2.309, 6.16], [7.438, 6.419, 10.143], [2.026, 9.15, 12.107], [8.806, 8.582, 20.582], [9.336, 6.486, 5.875], [7.905, 10.429, 8.179], [3.943, 0.561, 10.056], [2.366, 6.455, 7.069], [0.948, 1.643, 5.825], [5.153, 10.17, 12.041], [6.299, 1.026, 9.745], [7.331, 5.355, 6.939], [10.193, 10.234, 12.273], [8.602, 1.874, 5.351], [4.154, 3.638, 9.794], [1.222, 7.476, 7.614], [6.362, 3.542, 5.29], [3.753, 7.246, 6.715], [2.174, 0.802, 6.505], [5.927, 6.288, 10.697], [5.979, 4.816, 6.22], [10.334, 9.829, 8.099], [5.356, 10.391, 7.389], [4.13, 4.898, 8.817], [1.809, 9.721, 6.476], [5.666, 7.679, 11.408], [4.586, 3.724, 11.37], [3.577, 0.885, 5.684], [9.346, 0.837, 10.11], [2.15, 6.556, 12.264], [2.426, 7.925, 13.089], [8.545, 7.534, 8.07], [7.488, 4.891, 23.093], [0.398, 3.651, 20.375], [2.236, 6.01, 23.39], [2.241, 7.065, 21.075], [7.006, 6.143, 18.898], [9.238, 0.759, 23.391], [6.189, 8.585, 20.62], [7.486, 7.418, 22.901], [4.356, 4.087, 14.459], [3.986, 3.427, 24.49], [3.978, 2.17, 22.907], [5.737, 7.383, 24.853], [2.236, 0.762, 23.391], [1.835, 4.206, 17.998], [5.738, 6.009, 23.385], [3.986, 8.676, 24.488], [2.239, 4.576, 24.92], [9.347, 1.258, 15.445], [7.618, 2.46, 17.134], [0.484, 7.417, 22.904], [7.455, 6.947, 20.674], [0.77, -0.375, 17.901], [3.924, 0.798, 20.436], [5.74, 4.575, 24.913], [0.485, 2.168, 22.908], [6.684, 2.605, 14.36], [3.615, 8.613, 17.778], [5.738, 0.76, 23.39], [9.238, 2.132, 24.861], [2.234, 7.384, 24.859], [5.737, 9.824, 24.916], [2.238, 9.826, 24.917], [3.986, -0.355, 23.097], [7.486, 2.167, 22.905], [9.487, 4.246, 18.025], [5.605, 5.988, 17.562], [6.273, 0.832, 17.566], [0.563, 1.608, 20.693], [4.226, 7.589, 20.8], [4.222, 6.953, 18.845], [0.924, 10.244, 15.548], [0.487, 8.672, 24.488], [7.488, 8.672, 24.486], [9.238, 9.822, 24.918], [6.983, 0.005, 15.757], [3.713, 9.41, 19.761], [5.624, 6.18, 21.288], [7.534, -0.32, 20.733], [9.329, 6.226, 21.245], [7.488, -0.358, 23.099], [6.13, 8.631, 15.71], [3.273, 2.554, 17.726], [9.236, 7.381, 24.856], [0.266, 7.727, 20.795], [4.818, 1.623, 18.797], [7.489, 3.426, 24.486], [5.747, 0.67, 21.256], [9.236, 4.575, 24.915], [3.813, -0.27, 15.009], [0.488, 3.424, 24.492], [2.134, 0.658, 21.393], [5.736, 2.135, 24.858], [9.772, 9.096, 17.013], [0.488, -0.359, 23.098], [0.489, 4.89, 23.099], [2.236, 2.134, 24.863], [9.239, 6.008, 23.386], [3.978, 7.42, 22.903], [9.291, 0.828, 21.208], [3.986, 4.893, 23.098], [5.354, 9.582, 17.416], [0.434, 6.469, 19.15], [2.299, 2.356, 15.846], [9.329, 2.467, 16.699], [7.791, 0.813, 14.065], [7.543, 0.284, 18.904], [0.662, 9.622, 19.767], [2.383, 0.682, 15.178], [5.542, 3.437, 15.458], [2.38, 2.004, 19.449], [0.421, 4.702, 18.926], [4.599, 7.419, 16.367], [1.635, 7.916, 14.477], [1.722, 8.402, 17.252], [9.437, 4.325, 10.544], [9.416, 4.154, 12.4], [0.105, 8.189, 15.644], [7.274, 7.225, 16.361], [1.846, 0.963, 13.361], [7.671, 0.294, 12.135], [4.612, 4.191, 17.357], [2.679, 0.355, 17.339], [9.434, 8.468, 14.443], [0.679, 4.414, 12.762], [8.51, 5.296, 13.359], [4.875, 1.925, 16.273], [8.482, 5.681, 15.623], [9.562, 3.824, 15.56], [6.44, 8.653, 13.751], [-0.1, 1.62, 18.014], [4.011, 8.057, 13.321]]}, "run_times": ["melt and quench of 2 cells with the learned potential PET-MAD, 64 runs (173 atoms): 3,303 to 6,552 s each on 4 vCPUs (AMD EPYC).", "r²SCAN relaxation, 128 runs (173 atoms): 122 to 1,024 s each on 16 vCPUs (AMD EPYC, Intel Xeon).", "HSE06 single point, 3 runs (173 atoms): 577 to 1,211 s each on 16 vCPUs (AMD EPYC, Intel Xeon)."]}